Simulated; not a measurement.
{"formula": "C12H24N2O6S2V", "space_group": "P1", "property": "effective masses", "method": {"name": "r²SCAN+rVV10 without spin–orbit coupling or phonons, as the bare bands' conductivity masses, averaged over each edge's carriers at 300 K", "program": "The DFT code and BoltzTraP2 26.3.1"}, "notes": ["A carrier's mass is the harmonic mean over directions.", "The distance to the next band is the least at one k-point, among the states within 0.1 eV of the edge.", "A density-of-states mass is that of one band with both spins which would hold as many carriers.", "The moments are held in their order, which a real crystal may have lost at 300 K. Another order, even of nearly the same energy, can halve or double a heavy mass.", "Values are capped at 50 mₑ. A heavier mass is only rough, and the interpolation's noise can make it far too light.", "Coordinates of k are in the reciprocal axes of the conventional cell.", "The remaining notes are on the crystal's structure and ground state.", "Without a U, the gap in r²SCAN+rVV10 of a compound with moments on an open d shell can be several times too narrow.", "r²SCAN+rVV10 can choose the wrong magnetic order, or give one to a crystal that really has none."], "caution": "Some of these results are doubtful; see the notes after them.", "values": {"electron_mass_mₑ": "over 50", "electron_masses_by_direction_mₑ": {"at 16° from the normal to the bc plane": "over 50", "at 17° from b": "over 50", "at 8° from c": "over 50"}, "electron_density_of_states_mass_mₑ": 17, "effective_density_of_conduction_states_at_300_K_per_cm3": 1.8e+21, "conduction_bottom_at": "Γ", "distance_to_the_next_conduction_band_of_its_spin_eV": 0.2, "distance_to_the_conduction_bottom_of_the_other_spin_eV": 0.44, "hole_mass_mₑ": "over 50", "hole_masses_by_direction_mₑ": {"at 20° from [011]": "over 50", "at 13° from [01−1]": "over 50", "at 8° from the normal to the bc plane": "over 50"}, "hole_density_of_states_mass_mₑ": 16, "effective_density_of_valence_states_at_300_K_per_cm3": 1.6e+21, "valence_top_at": "zone-boundary point k = (0.5, 0.5, 0)", "distance_to_the_next_valence_band_of_its_spin_eV": 0.59, "distance_to_the_valence_top_of_the_other_spin_eV": 0.59}, "structure": {"cell": {"a": 6.563, "b": 7.524, "c": 8.861, "alpha": 77.9, "beta": 77.37, "gamma": 79.05}, "sites": [["N", "1a", 0.0049, -0.0081, -0.0032], ["N", "1a", -0.0009, 0.1191, 0.2735], ["H", "1a", 0.0563, 0.8269, 0.7195], ["H", "1a", 0.0304, 0.8334, 0.2965], ["H", "1a", 0.055, 0.0267, 0.8777], ["H", "1a", 0.1295, 0.482, 0.388], ["H", "1a", 0.2657, 0.9098, 0.3013], ["H", "1a", 0.2828, 0.8123, 0.0467], ["H", "1a", 0.2953, 0.0516, 0.0157], ["H", "1a", 0.2852, 0.1935, 0.2945], ["H", "1a", 0.2805, 0.4013, 0.7156], ["H", "1a", 0.4337, 0.3913, 0.5217], ["H", "1a", 0.5185, 0.246, 0.6891], ["H", "1a", 0.4463, 0.7677, 0.7489], ["H", "1a", 0.473, 0.437, 0.1668], ["H", "1a", 0.4913, 0.6907, 0.5667], ["H", "1a", 0.6022, 0.5497, 0.7277], ["H", "1a", 0.6458, 0.5203, 0.2175], ["H", "1a", 0.6422, 0.7546, 0.943], ["H", "1a", 0.6933, 0.9795, 0.8573], ["H", "1a", 0.8743, 0.4523, 0.3803], ["H", "1a", 0.8928, 0.1702, 0.5862], ["H", "1a", 0.9658, 0.6139, 0.7972], ["H", "1a", 0.8955, 0.0969, 0.3766], ["H", "1a", 0.9354, 0.3618, 0.6512], ["H", "1a", 0.9792, 0.7082, 0.0563], ["V", "1a", 0.7987, 0.2263, 0.0712], ["C", "1a", 0.0025, 0.2691, 0.5672], ["C", "1a", 0.0291, 0.3774, 0.4002], ["C", "1a", 0.1272, 0.2592, 0.2736], ["C", "1a", 0.1276, 0.9415, 0.2447], ["C", "1a", 0.1516, 0.3852, 0.1144], ["C", "1a", 0.1952, 0.9457, 0.0698], ["C", "1a", 0.3811, 0.3124, 0.6373], ["C", "1a", 0.5603, 0.6902, 0.6681], ["C", "1a", 0.7046, 0.8637, 0.1757], ["C", "1a", 0.7678, 0.8392, 0.8968], ["C", "1a", 0.8777, 0.8397, 0.0326], ["C", "1a", 0.9147, 0.7606, 0.7604], ["O", "1a", 0.0266, 0.3805, 0.0233], ["O", "1a", 0.2835, 0.493, 0.0799], ["O", "1a", 0.61, 0.4009, 0.2085], ["O", "1a", 0.6263, 0.7297, 0.2572], ["O", "1a", 0.6402, 0.0297, 0.1996], ["O", "1a", 0.7076, 0.2876, 0.9116], ["S", "1a", 0.2432, 0.1333, 0.6218], ["S", "1a", 0.7935, 0.7978, 0.5893]], "relaxed_in": "r²SCAN+rVV10", "starting_structure": "a measured one from the Crystallography Open Database"}, "ground_state": {"method": "r²SCAN+rVV10", "program": "dft", "energy_above_hull_meV_per_atom": 116, "magnetic_order": "ferromagnetic", "kind_of_order_is_decided_in_this_method": false}, "notes_on_the_results": {"notes": ["The conduction band comes within 0.02 eV of its bottom at the zone-boundary point k = (0.5, 0.5, 0) too.", "Electrons, whose edge lies at Γ: 320 mₑ at 16° from the normal to the bc plane, 630 at 17° from b and 1000 at 8° from c, with a harmonic mean of 530. Their band comes within 0.02 eV of that edge at the zone-boundary point k = (0.5, 0.5, 0), where the gap counts as direct. Their density-of-states mass, that of one band with both spins which would hold as many carriers as all their valleys do, is 17.3 mₑ. At the edge's own wavevector, the next band of its spin lies 0.22 eV higher. Among the states within 0.1 eV of the edge, that vertical distance falls to about 0.20 eV. The other spin's edge lies about 0.44 eV higher.", "Holes, whose edge lies at the zone-boundary point k = (0.5, 0.5, 0): 260 mₑ at 20° from [011], 380 at 13° from [01−1] and 1100 at 8° from the normal to the bc plane, with a harmonic mean of 400. Their density-of-states mass, that of one band with both spins which would hold as many carriers as all their valleys do, is 16.0 mₑ. At the edge's own wavevector, the next band of its spin lies 0.69 eV lower. Among the states within 0.1 eV of the edge, that vertical distance falls to about 0.59 eV. The other spin's edge lies about 0.59 eV lower.", "HSE06 puts the conduction bottom at zone-boundary point k = (0, 0.5, 0), so the electrons' masses may differ from these.", "HSE06 puts the valence top at zone-boundary point k = (0, 0.5, 0), so the holes' masses may differ from these.", "The gap of these bands, 2.36 eV, is well under HSE06's, 4.15, but HSE06 can overstate the gaps of such compounds, so either may be the nearer.", "The remaining notes are on the crystal's structure and ground state.", "Its volume ends 7% smaller than in the measured structure from which it began. The calculation leaves out thermal and zero-point expansion.", "The magnetic order is undecided, since the lowest states are too close to rank with confidence."], "on_the_method": {"known_error": "We have no test on magnets or on crystals of molecules or on bands as narrow as its electrons' and holes', whose masses depend strongly on the functional, and whose real carriers often hop as small polarons."}}, "run_times": {"this_property": ["r²SCAN+rVV10 single point with band energies, 4 runs (47 atoms, 100 k-points, spin-polarised): from 55 s (bands at 40 k-points) to 2.9 min (bands at 320 k-points) on 16 vCPUs (AMD EPYC), summing to 7.5 min.", "BoltzTraP2, band interpolation and Boltzmann transport (47 atoms, 4 bands, 74 irreducible k-points): 3 s on 4 vCPUs (AMD EPYC).", "Together these used 2.0 vCPU-hours."]}}